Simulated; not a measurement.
{"formula": "La2AuGa7", "space_group": "P-4m2", "property": "Bader charges", "method": {"name": "r²SCAN, with Bader's analysis of the density", "program": "our DFT code", "known_error": "In our tests on over 100 crystals, our DFT code's and VASP's mean charges of an element differed by 0.01 e in the median, and by about 0.3 e at most, in perchlorates, where our DFT code's match a calculation with all the electrons."}, "notes": ["Sites are numbered by element in the order of the structure's list, and are given only where an element's atoms differ by 0.05 e or more.", "A Bader charge is not an oxidation state: in a salt it's usually smaller, and in an alloy it also counts how the atoms share the space.", "Our own script averages the atoms' charges, and gives any maximum of the density on a bond between two like atoms of a non-metal or metalloid to those atoms.", "Electrons between the atoms, as in an electride, count as an atom's unless the density has a maximum there.", "The values leave out spin–orbit coupling."], "values": {"mean_charges_e": {"La": 1.5, "Au": -1.13, "Ga": -0.27}, "charges_of_unlike_sites_e": {"Ga1": -0.14, "Ga2": -0.29, "Ga3": -0.27, "Ga4": -0.45, "Ga5": -0.14}, "mean_basin_volumes_Å3": {"La": 23.1, "Au": 24.7, "Ga": 18.9}}, "structure": {"cell": {"a": 4.405, "c": 10.485}, "sites": [["La", "2g", 0, 0.5, 0.2482], ["Au", "1a", 0, 0, 0], ["Ga", "1b", 0.5, 0.5, 0], ["Ga", "1c", 0.5, 0.5, 0.5], ["Ga", "1d", 0, 0, 0.5], ["Ga", "2g", 0, 0.5, 0.6319], ["Ga", "2g", 0, 0.5, 0.8678]], "relaxed_in": "r²SCAN", "starting_structure": "a calculated one from the Alexandria database"}, "ground_state": {"method": "r²SCAN", "program": "our DFT code", "energy_above_hull_meV_per_atom": 17, "magnetic_order": "none"}, "notes_on_the_results": {"notes": ["The remaining notes are on the crystal's structure and ground state.", "The crystal lies 17 meV per atom above another structure of this formula, one from the Materials Project in space group P4mm."]}, "run_times": {"this_property": ["Our DFT code, r²SCAN single point with Bader charges (10 atoms, 432 k-points): 38 s on 4 vCPUs (AMD EPYC)."]}}